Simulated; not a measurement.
{"formula": "IrS2", "space_group": "Pnma", "property": "Seebeck coefficient against doping and temperature", "of": {"carriers": "holes"}, "method": {"name": "Boltzmann equation at a constant relaxation time, on HSE06's bands with spin–orbit coupling, as our own script fitted them to its levels and r²SCAN's", "program": "The DFT code and BoltzTraP2 26.3.1", "known_error": "In our tests on 16 doped crystals with gaps under 1 eV in r²SCAN, it missed 66 measured coefficients by 20 μV/K in the median, and nine in ten by under 70. Our checks add no k-points between the lines that a note describes, so a value can occasionally be off by several times what they show, above all where many bands cross near an edge, as in a supercell."}, "notes": ["Each mass is that of one parabolic band with as many holes and the same conductivity or Seebeck coefficient. Those are of the holes alone, and count the undoped crystal's own among them.", "The values without an axis are for grains of all orientations side by side.", "While one sign of carrier conducts, the coefficient depends on how the relaxation time changes with energy, and not on its length. The second set of values has scattering in proportion to the density of states, which in doped crystals missed measurements by more, nearly always falling short, and sometimes had the wrong sign.", "The highest power factor is sought among the dopings of 10¹⁷ to 10²¹ per cm³ that give the coefficient the carriers' own sign, and leave the Fermi level within 0.5 eV of the gap.", "Doping only moves the Fermi level in the static crystal's bands, which is crude at 10²¹ per cm³. Phonon drag and polarons are left out, and whether the crystal can be so doped or so heated isn't calculated."], "caution": "Some of these results are doubtful; see the notes after them.", "values": {"net_doping_per_cm3": [1e+18, 1e+19, 1e+20, 1e+21], "seebeck_coefficient_microvolt_per_K": {"300 K": [644, 445, 250, 78], "600 K": [714, 516, 318, 128], "900 K": [549, 550, 355, 160]}, "seebeck_coefficient_with_scattering_by_density_of_states_microvolt_per_K": {"300 K": [608, 410, 216, 53], "600 K": [688, 490, 294, 117], "900 K": [428, 539, 348, 166]}, "seebeck_coefficient_by_axis_microvolt_per_K": {"a": {"300 K": [633, 435, 237, null], "600 K": [null, null, null, null], "900 K": [null, null, null, null]}, "b": {"300 K": [649, 451, 257, 94], "600 K": [732, 533, 336, 149], "900 K": [640, 572, 376, 181]}, "c": {"300 K": [651, 454, 260, 92], "600 K": [727, 528, 331, 137], "900 K": [365, 555, 364, 166]}}, "conductivity_over_relaxation_time_1e18_per_ohm_m_s": {"300 K": [0.018, 0.18, 1.7, 15], "600 K": [0.015, 0.15, 1.5, 13], "900 K": [0.017, 0.13, 1.3, 11]}, "conductivity_over_relaxation_time_by_axis_1e18_per_ohm_m_s": {"a": {"300 K": [0.02, 0.2, 1.9, null], "600 K": [null, null, null, null], "900 K": [null, null, null, null]}, "b": {"300 K": [0.026, 0.26, 2.5, 23], "600 K": [0.023, 0.23, 2.3, 22], "900 K": [0.029, 0.22, 2.2, 21]}, "c": {"300 K": [0.0077, 0.077, 0.75, 7.3], "600 K": [0.007, 0.07, 0.7, 6.6], "900 K": [0.01, 0.064, 0.63, 5.9]}}, "undoped_seebeck_coefficient_microvolt_per_K": {"600 K": 76, "900 K": 104}, "undoped_seebeck_coefficient_with_scattering_by_density_of_states_microvolt_per_K": {"600 K": -380, "900 K": -96}, "undoped_seebeck_coefficient_by_axis_microvolt_per_K": {"a": {"600 K": null, "900 K": null}, "b": {"600 K": 333, "900 K": 319}, "c": {"600 K": -331, "900 K": -235}}, "undoped_conductivity_over_relaxation_time_1e18_per_ohm_m_s": {"600 K": 0.00019, "900 K": 0.011}, "undoped_conductivity_over_relaxation_time_by_axis_1e18_per_ohm_m_s": {"a": {"600 K": null, "900 K": null}, "b": {"600 K": 0.00025, "900 K": 0.016}, "c": {"600 K": 0.00014, "900 K": 0.0088}}, "undoped_carriers_of_each_sign_per_cm3": {"600 K": 6700000000000000.0, "900 K": 4.9e+17}, "fermi_level_below_the_valence_band_top_eV": {"300 K": [-0.13, -0.07, -0.01, 0.09], "600 K": [-0.32, -0.2, -0.08, 0.07], "900 K": [-0.51, -0.34, -0.16, 0.05]}, "conductivity_mass_in_electron_masses": {"300 K": [1.6, 1.6, 1.6, 1.9], "600 K": [1.9, 1.9, 1.9, 2.2], "900 K": [2.2, 2.2, 2.2, 2.5]}, "seebeck_mass_in_electron_masses": {"300 K": [3.2, 3.2, 3.2, 2.7], "600 K": [2.8, 2.8, 2.7, 2.4], "900 K": [2.5, 2.5, 2.4, 2.2]}, "highest_power_factor_over_relaxation_time_1e10_W_per_m_K2_s": {"300 K": 13, "600 K": 23, "900 K": 30}, "doping_at_that_power_factor_per_cm3": {"300 K": 3e+20, "600 K": 5e+20, "900 K": 8e+20}, "seebeck_coefficient_at_that_power_factor_microvolt_per_K": {"300 K": 164, "600 K": 177, "900 K": 182}, "gap_of_these_bands_eV": 1.11}, "structure": {"cell": {"a": 19.949, "b": 3.58, "c": 5.655}, "sites": [["Ir", "4c", 0.0773, 0.25, 0.0733], ["Ir", "4c", 0.3038, 0.25, 0.0588], ["S", "4c", 0.1237, 0.25, 0.4531], ["S", "4c", 0.2633, 0.25, 0.6792], ["S", "4c", 0.3591, 0.25, 0.4366], ["S", "4c", 0.4914, 0.25, 0.723]], "relaxed_in": "r²SCAN", "starting_structure": "a measured one from the Crystallography Open Database"}, "ground_state": {"method": "r²SCAN", "program": "dft", "energy_above_hull_meV_per_atom": 0, "magnetic_order": "none"}, "notes_on_the_results": {"notes": ["The bands are r²SCAN's, corrected by a fit to HSE06's own levels at 36 k-points. Near the edges the fit misses a point that is left out of it by about 5 meV, on average.", "The bands have a gap of 1.11 eV.", "The sums count the calculated bands' states within 1.2 eV of the band edges, with BoltzTraP2's limit on the Fermi function's argument (fd._FD_XMAX) set to 60. For the second set, our script finds the mean squared velocity at each energy in bins of 0.005 meV, on up to eight randomly shifted k-meshes.", "BoltzTraP2 interpolated the bands from 1,161 k-points that symmetry leaves distinct, and misses further points near the edges by about 1 meV. The crystal's lattice planes lie up to 19.9 Å apart, so each k-point near a band edge was put on a line of 16 across the zone, at right angles to those planes. As a check, the sums were repeated with lines of half as many, and with a Fourier series that is smoother from one line to the next, each time with other random shifts. That changes the given tables of Seebeck coefficients and conductivities by 5% or less, with a coefficient's size taken as at least 86 μV/K and at most 500. Any that it changes by over 5%, or doesn't give, is null, as is an axis's coefficient wherever its conductivity is. So is any mass or power factor that rests on one, or itself changes by over 10%, or whose best doping isn't settled.", "The undoped crystal's own electrons and holes change the coefficient by 10 μV/K or more up to 10¹⁸ per cm³ at 900 K, and the second set's often at heavier doping and lower temperature too. Those values hang on the gap, and on giving electrons and holes the same relaxation time.", "The undoped values hang on the gap, and the coefficient above all on the assumption that electrons and holes have the same relaxation time. At 600 and 900 K the two sets disagree even in its sign, so the bands alone don't settle it. At 600 K they hold only for a perfect crystal, since a real one's defects can outnumber so few carriers. At 300 K so few carriers cross the gap that they aren't given.", "The remaining notes are on the crystal's structure and ground state.", "Only estimates put some other structures of this formula higher, so one may still be lower. They rest partly on stored DFT results in the DFT code's r²SCAN, and partly on a structure that a learned potential relaxed, and DFT didn't.", "At its size, the gap in r²SCAN is typically 20 to 40% too narrow, by our tests, and can be under half the real one."]}, "run_times": {"this_property": ["r²SCAN+SOC single point with band energies, 8 runs (24 atoms, 48 k-points): from 14 s (bands at 6 k-points) to 59 s (bands at 45 k-points) on 16 vCPUs (AMD EPYC), summing to 5.4 min.", "Gaussian-process model of a hybrid's correction to the bands, 3 runs: 1 to 2 s each on 4 vCPUs (AMD EPYC), summing to 5 s.", "HSE06+SOC single point with band energies, 5 runs (24 atoms, 15 k-points, bands at 6 k-points, light settings): 68 s to 1.7 min each on 32 vCPUs (AMD EPYC), summing to 6.9 min.", "r²SCAN+SOC single point with band energies, 16 runs (24 atoms, 48 k-points): from 52 s to 3.6 min (both of those: bands at 62 k-points) on 16 vCPUs (Intel Xeon), summing to 34 min.", "BoltzTraP2, band interpolation and Boltzmann transport, 3 runs (24 atoms, 15 bands): from 12 s (645 irreducible k-points) to 50 s (1,161 irreducible k-points) on 4 vCPUs (AMD EPYC), summing to 1.7 min.", "Together these used 14 vCPU-hours."]}}